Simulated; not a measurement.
{"formula": "Sc5FeZn4", "space_group": "P4/mmm", "property": "magnetic ground state among collinear orders", "method": {"name": "r²SCAN", "program": "dft", "known_error": "On metals of V to Ni other than oxides and halides in our tests, it told rightly whether a magnet has a net moment or is an antiferromagnet in 82 of 96, made strong magnets' net moments 14% too large on average, and gave moments to 13 of 22 that have no magnetic order. Its competing phases and elements may have used any of our builds. Put on one zero, their energies agreed within 0.13 meV per atom in nine of ten, but about one magnetic run in fifty ended in another state."}, "notes": ["The moments are spins alone, and a site's is that within a sphere whose radius is about 0.4 of its atom's shortest bond.", "A label such as Sc2 counts that element's sites, in the structure's order.", "r²SCAN puts the magnetic metals Cr, Fe and Co too low in energy beside many of their compounds, so one that has been made can seem unstable, most of all where that element is among its competing phases.", "Plain r²SCAN's moments in the antiferromagnetic metals that we tested were about right where the measured ones are large, but 1 to 2 μB too high where those are about 2 μB or less. Plain r²SCAN also gives moments, small or large, to many metals that have no magnetic order."], "caution": "Some of these results are doubtful; see the notes after them.", "values": {"magnetic_order": "antiferromagnetic", "kind_of_order_is_decided_in_this_method": true, "net_moment_μB_per_formula_unit": 0.0, "site_moments_μB": {"Sc2": [0.03, -0.03], "Sc3": [0.35, -0.35], "Fe": [2.4, -2.4], "Zn2": [0.03, -0.03]}, "list_of_orders": [{"order": "the ground state's order (spins opposed in none of the Fe–Fe pairs at 3.30 Å and all at 16.68 Å)", "energy_meV_per_magnetic_atom": -4.1}, {"order": "spins opposed in none of the Fe–Fe pairs at 3.30 Å and half at 16.68 Å", "energy_meV_per_magnetic_atom": -1.6}, {"order": "parallel spins", "energy_meV_per_magnetic_atom": 0}, {"order": "spins opposed in 1/4 of the Fe–Fe pairs at 3.30 Å and none at 16.68 Å", "energy_meV_per_magnetic_atom": 76}, {"order": "spins opposed in all of the Fe–Fe pairs at 3.30 Å and all at 16.68 Å (1.4 μB on Fe)", "energy_meV_per_magnetic_atom": 180}]}, "structure": {"cell": {"a": 3.3, "c": 16.634}, "sites": [["Sc", "1a", 0, 0, 0], ["Sc", "2g", 0, 0, 0.202], ["Sc", "2g", 0, 0, 0.4075], ["Fe", "1d", 0.5, 0.5, 0.5], ["Zn", "2h", 0.5, 0.5, 0.1007], ["Zn", "2h", 0.5, 0.5, 0.3041]], "relaxed_in": "r²SCAN", "starting_structure": "a calculated one from the Alexandria database"}, "ground_state": {"method": "r²SCAN", "program": "dft", "energy_above_hull_meV_per_atom": 41}, "notes_on_the_results": {"notes": ["By their coarse meshes of k-points, the list's energies can be several meV off.", "Spins are parallel out to 16.50 Å, and opposed in all of the Fe–Fe pairs at 16.63 Å and in none at 16.83 Å. The spins form alternating (001) layers, 16.6 Å apart.", "This is the lowest state found from 11 collinear starts. The list's distances and energies, per Fe, are from rougher runs with fewer k-points, on the structure relaxed from parallel spins. With the two compared states relaxed and with the full k-points, this state lies 5.0 meV per Fe below parallel spins. The list leaves out further states, from +91 up."]}}